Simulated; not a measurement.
{"title": "The residual resistivity of NiAl (CsCl type) with Ti on sites of Al, 2.8 for each 100 of all its sites, which is 6% of its Al sites", "composition, at.%": {"Ni": 50.0, "Al": 47.2, "Ti": 2.8}, "the perfect crystal": "NiAl (CsCl type), Pm-3m (221)", "series": ["The residual resistivity of NiAl (CsCl type) with Ti on sites of Al", "The residual resistivity of NiAl (CsCl type) with defects, about 3 for each 100 of all the crystal's sites", "The residual resistivity of aluminides with Ti on sites of Al, about 3 for each 100 of all the crystal's sites"], "method": "The Kubo–Greenwood formula, summed by our own script on the levels and velocities of plane-wave PAW DFT in VASP 6.6.1, in r²SCAN, PBEsol and LDA, all on structures that PBEsol relaxed at 400 eV on 2×2×2 k-points. Each method has one self-consistent run on each cell, on 8 other inequivalent k-points, at 400 eV, with a Gaussian smearing of 0.1 eV and the PBE PAW datasets Al, Ti_pv and Ni. These cells have no spin, since PBEsol, begun with parallel moments, had kept none over 0.15 μB by the end of its relaxation, though its iterations can lose weak ones. A periodic cell conducts perfectly by itself, so each one's conductivity, as a mean over directions, was summed with an added scattering rate η of 0.1 to 0.5 eV (a Lorentzian's half width), and fitted to 1/(ρ + aη) + cη. The result is the cells' mean ρ, and the extrapolation is our own. The atoms are at rest, so it leaves out phonons, as well as grain boundaries, surfaces, spin–orbit coupling and localisation beyond the cell.", "structures found by": "Three supercells of different shapes each had 106 Ni and 106 Al sites. In each, 6 random Al atoms were replaced by Ti. Each cell was shaken and relaxed on the learned potential PET-MAD, and PBEsol then relaxed its atoms and its cell. The disorder is frozen in, and wasn't annealed. We didn't calculate whether the crystal would hold so much, or would hold it in this form, so a real film may instead have other defects, clusters or a second phase.", "our tests": "We compared about 680 of our results with about 3 defects for each 100 sites, in PBEsol, with the dilute limit by another method and program, which they needn't match exactly. In hosts with ample carriers, about 530 defects with no spin gave a median of 0.99 times that limit, with four fifths between 0.78 and 1.22 times, and all between 0.3 and 2.5. Another 70 weak scatterers, whose limit is under 5 µΩ·cm, gave 0.8 to 2.3 times, and 34 that were run with spin 0.2 to 1.9. In semimetals and other hosts with few carriers, 46 gave 0.1 to 3.3 times. That leaves out the cases that we call unresolved and ten whose guests lay in another place, and no larger amount was compared. The functionals share these errors, so their spread is no bound on them.", "lab check": "This method narrowly passed its lab check on crystals. r²SCAN (or PBEsol, for three with moments) was off by a factor of 1.32 on average, where our limit for passing is 1.35, against the measured residual resistivities of 21 crystals with 2 to 26% of vacancies or solutes. It gave 0.6 to 1.3 times the measured value, but 3.5 times for one nitride whose perfect crystal is unstable. It put in the right order all ten pairs that differ only in amount, and whose measured values differ by over 20%. None had interstitials or exchanged atoms, and none was of NiAl, TiN, Ru, Mo, Rh or Ir.", "results": {"r²SCAN": {"the residual resistivity, in µΩ·cm": 19.2, "the same from each cell alone, µΩ·cm": [19.8, 18.7, 19.2], "the same from η of 0.2 to 0.6 eV, µΩ·cm": 21.8, "the same for the perfect crystal, which should give zero, µΩ·cm": 0.3, "states at the Fermi level, per eV and atom": 0.39, "the perfect crystal's states there": 0.38}, "PBEsol": {"the residual resistivity, in µΩ·cm": 20.4, "the same from each cell alone, µΩ·cm": [21.0, 19.9, 20.3], "the same from η of 0.2 to 0.6 eV, µΩ·cm": 23.0, "the same for the perfect crystal, which should give zero, µΩ·cm": 0.3, "states at the Fermi level, per eV and atom": 0.4, "the perfect crystal's states there": 0.39}, "LDA": {"the residual resistivity, in µΩ·cm": 21.0, "the same from each cell alone, µΩ·cm": [21.7, 20.5, 20.8], "the same from η of 0.2 to 0.6 eV, µΩ·cm": 23.6, "the same for the perfect crystal, which should give zero, µΩ·cm": 0.3, "states at the Fermi level, per eV and atom": 0.4, "the perfect crystal's states there": 0.39}}, "the methods' range, as % of their mean": 9, "the resistivity over the number of defects for each 100 of all the sites, µΩ·cm": {"r²SCAN": 6.8, "PBEsol": 7.2, "LDA": 7.4}, "each element's rough share of the states at the Fermi level within the atoms' spheres, in r²SCAN, %": {"Ni": 86, "Al": 7, "Ti": 6}, "the relaxed cells, in PBEsol": {"density, g/cm³": 6.11, "the perfect crystal's density, g/cm³": 6.1, "swelling over the perfect crystal with as many sites, % by volume (unsure by 0.5 points or more)": 1.1, "the largest principal strain of any cell against the perfect crystal, at equal volumes, % (unsure by up to 2 points)": 0.4, "rms move of the atoms from their sites, Å": 0.02, "shortest and typical distance from an atom of the first element to the nearest of the second, Å": {"Ti–Ti": [2.95, 4.49], "Ti–Al": [2.84, 2.86], "Ti–Ni": [2.46, 2.48], "Al–Al": [2.82, 2.85], "Al–Ni": [2.46, 2.47], "Ni–Ni": [2.82, 2.85]}}, "the first cell": {"vectors, Å": [[0.003, -11.488, 5.733], [2.867, -5.735, -11.447], [14.352, 2.868, 2.865]], "atoms, Å": [["Al", 4.3, -10.07, -7.16], ["Al", 4.29, -15.78, -4.28], ["Al", 4.3, -12.91, -4.29], ["Al", 4.29, -12.92, -1.42], ["Al", 4.28, -10.05, -4.29], ["Al", 4.3, -10.06, -1.41], ["Al", 4.3, -10.05, 1.45], ["Al", 4.29, -10.04, 4.3], ["Al", 4.28, -7.18, -4.27], ["Al", 4.3, -7.18, -1.42], ["Al", 4.3, -7.18, 1.43], ["Al", 4.3, -7.18, 4.29], ["Al", 4.29, -4.28, -7.15], ["Al", 4.31, -4.3, -4.28], ["Al", 4.29, -4.3, -1.42], ["Al", 4.3, -4.31, 1.43], ["Al", 7.17, -10.05, -7.17], ["Al", 4.29, -12.92, 1.45], ["Al", 4.3, -1.42, -1.42], ["Al", 4.3, -1.44, 1.44], ["Al", 7.18, -15.77, -4.29], ["Al", 7.17, -12.93, -4.29], ["Al", 7.18, -12.92, -1.42], ["Al", 7.18, -10.05, -1.4], ["Al", 7.18, -10.05, 1.43], ["Al", 7.19, -7.18, -7.16], ["Al", 7.18, -7.19, -1.41], ["Al", 7.18, -7.19, 1.43], ["Al", 7.19, -7.17, 4.28], ["Al", 10.05, -12.92, -4.29], ["Al", 7.16, -4.3, -7.15], ["Al", 7.18, -4.28, -4.28], ["Al", 7.18, -4.3, -1.42], ["Al", 7.18, -4.31, 1.43], ["Al", 7.18, -4.31, 4.29], ["Al", 7.18, -12.92, 1.46], ["Al", 7.18, -1.44, -1.42], ["Al", 7.18, -1.43, 1.43], ["Al", 10.04, -7.19, -7.16], ["Al", 7.19, -10.05, 7.16], ["Al", 10.07, -12.91, -1.41], ["Al", 10.07, -10.05, -4.29], ["Al", 10.05, -10.05, -1.42], ["Al", 10.06, -10.05, 1.44], ["Al", 10.07, -10.05, 4.3], ["Al", 10.06, -7.18, -4.29], ["Al", 10.05, -7.18, -1.42], ["Al", 10.06, -7.18, 1.43], ["Al", 10.06, -7.18, 4.29], ["Al", 12.93, -12.9, -4.29], ["Al", 10.05, -4.31, -4.28], ["Al", 10.06, -4.31, -1.42], ["Al", 10.06, -4.31, 1.43], ["Al", 10.05, -4.31, 4.29], ["Al", 10.06, -1.44, -4.29], ["Al", 10.06, -1.44, -1.42], ["Al", 10.06, -1.45, 1.43], ["Al", 12.92, -7.18, -7.15], ["Al", 10.05, 1.44, 1.43], ["Al", 12.92, -12.92, -1.42], ["Al", 12.92, -10.04, -4.29], ["Al", 12.92, -10.05, -1.42], ["Al", 12.92, -10.04, 1.44], ["Al", 12.92, -10.05, 4.31], ["Al", 12.92, -7.19, -4.29], ["Al", 12.92, -7.18, -1.42], ["Al", 12.92, -7.18, 1.44], ["Al", 12.92, -7.18, 4.3], ["Al", 12.92, -7.17, 7.17], ["Al", 12.93, -4.3, -7.15], ["Al", 12.92, -4.31, -4.29], ["Al", 12.92, -4.31, -1.42], ["Al", 12.91, -4.32, 1.44], ["Al", 12.91, -4.32, 4.3], ["Al", 15.78, -10.05, -4.29], ["Al", 12.93, -1.43, -4.28], ["Al", 12.91, -1.43, -1.42], ["Al", 12.92, -1.44, 1.43], ["Al", 12.91, -1.45, 4.29], ["Al", 12.91, 1.44, 1.44], ["Al", 15.78, -4.3, -7.15], ["Al", 15.78, -12.91, -1.42], ["Al", 15.78, -10.04, -1.42], ["Al", 15.78, -10.05, 1.45], ["Al", 1.42, -12.9, 1.45], ["Al", 15.78, -7.18, -4.29], ["Al", 15.78, -7.18, -1.42], ["Al", 1.43, -10.05, -1.42], ["Al", 1.43, -10.05, 1.44], ["Al", 1.43, -10.05, 4.3], ["Al", 15.77, -4.3, -4.29], ["Al", 15.79, -4.32, -1.42], ["Al", 1.43, -7.18, -1.42], ["Al", 1.42, -7.19, 1.43], ["Al", 4.29, -12.92, -7.16], ["Al", 15.78, -1.43, -4.3], ["Al", 1.42, -4.3, -1.4], ["Al", 1.43, -4.31, 1.43], ["Al", 1.42, -1.43, -1.42], ["Al", 4.29, -7.17, -10.03], ["Ti", 4.31, -7.17, -7.17], ["Ti", 7.18, -10.1, -4.28], ["Ti", 7.19, -10.06, 4.29], ["Ti", 7.16, -7.15, -4.28], ["Ti", 10.06, -4.29, -7.16], ["Ti", 1.42, -4.29, -4.27], ["Ni", 14.33, -2.89, 5.72], ["Ni", 17.21, -14.34, -2.85], ["Ni", 2.86, -14.34, -5.72], ["Ni", 2.86, -14.33, -2.86], ["Ni", 2.85, -11.49, -5.73], ["Ni", 2.86, -11.49, -2.85], ["Ni", 2.86, -11.47, 0.02], ["Ni", 2.86, -11.48, 2.88], ["Ni", 2.86, -8.61, -8.59], ["Ni", 2.86, -8.62, -5.74], ["Ni", 2.85, -8.63, -2.83], ["Ni", 2.87, -8.62, 0.01], ["Ni", 2.86, -8.61, 2.86], ["Ni", 2.87, -5.74, -8.59], ["Ni", 2.86, -5.73, -5.72], ["Ni", 2.85, -5.73, -2.83], ["Ni", 2.87, -5.75, 0.02], ["Ni", 2.87, -5.76, 2.85], ["Ni", 2.85, -2.86, -5.71], ["Ni", 2.86, -2.86, -2.84], ["Ni", 2.87, -2.86, 0.0], ["Ni", 2.86, 0.01, 0.0], ["Ni", 5.72, -14.35, -5.72], ["Ni", 5.73, -14.34, -2.86], ["Ni", 5.73, -11.5, -5.73], ["Ni", 5.73, -11.5, -2.84], ["Ni", 5.73, -11.5, 0.02], ["Ni", 5.74, -11.49, 2.88], ["Ni", 5.73, -8.61, -8.6], ["Ni", 5.75, -8.64, -5.71], ["Ni", 5.75, -8.63, -2.86], ["Ni", 5.73, -8.62, 0.02], ["Ni", 5.74, -8.62, 2.86], ["Ni", 5.75, -8.61, 5.71], ["Ni", 5.72, -5.72, -8.6], ["Ni", 5.73, -5.73, -5.72], ["Ni", 5.74, -5.73, -2.83], ["Ni", 5.73, -5.74, 0.01], ["Ni", 5.75, -5.74, 2.85], ["Ni", 5.73, -2.84, -5.72], ["Ni", 5.73, -2.86, -2.84], ["Ni", 5.74, -2.87, 0.01], ["Ni", 5.76, -2.88, 2.84], ["Ni", 5.74, 0.0, -0.01], ["Ni", 8.62, -14.35, -2.84], ["Ni", 8.62, -11.49, -5.73], ["Ni", 8.62, -11.49, -2.84], ["Ni", 8.63, -11.49, 0.02], ["Ni", 8.63, -11.49, 2.87], ["Ni", 8.59, -8.63, -5.69], ["Ni", 8.6, -8.61, -2.87], ["Ni", 8.63, -8.61, 0.02], ["Ni", 8.62, -8.62, 2.87], ["Ni", 8.63, -8.61, 5.72], ["Ni", 8.62, -5.73, -8.59], ["Ni", 8.62, -5.73, -5.72], ["Ni", 8.61, -5.74, -2.85], ["Ni", 8.62, -5.74, 0.01], ["Ni", 8.62, -5.74, 2.85], ["Ni", 8.62, -2.86, -5.72], ["Ni", 8.63, -2.87, -2.85], ["Ni", 8.62, -2.88, 0.01], ["Ni", 8.62, -2.88, 2.85], ["Ni", 8.63, 0.0, -0.01], ["Ni", 11.5, -14.34, -2.85], ["Ni", 11.5, -11.48, -5.72], ["Ni", 11.5, -11.48, -2.85], ["Ni", 11.5, -11.48, 0.02], ["Ni", 11.49, -11.48, 2.87], ["Ni", 11.5, -8.62, -5.73], ["Ni", 11.5, -8.61, -2.84], ["Ni", 11.49, -8.62, 0.0], ["Ni", 11.5, -8.61, 2.87], ["Ni", 11.49, -8.62, 5.74], ["Ni", 11.5, -5.75, -8.58], ["Ni", 11.49, -5.74, -5.73], ["Ni", 11.5, -5.75, -2.84], ["Ni", 11.49, -5.75, 0.01], ["Ni", 11.48, -5.75, 2.87], ["Ni", 11.49, -5.75, 5.73], ["Ni", 11.49, -2.87, -5.71], ["Ni", 11.49, -2.87, -2.85], ["Ni", 11.48, -2.88, 0.01], ["Ni", 11.48, -2.88, 2.86], ["Ni", 11.48, 0.0, 0.02], ["Ni", 11.49, -0.01, 2.86], ["Ni", 14.36, -14.34, -2.85], ["Ni", 14.35, -11.48, -2.85], ["Ni", 14.35, -11.47, 0.01], ["Ni", 14.35, -11.48, 2.88], ["Ni", 14.35, -8.61, -5.73], ["Ni", 14.35, -8.62, -2.86], ["Ni", 14.35, -8.61, 0.01], ["Ni", 14.34, -8.61, 2.87], ["Ni", 14.34, -8.6, 5.75], ["Ni", 14.35, -5.75, -5.72], ["Ni", 14.34, -5.76, -2.86], ["Ni", 14.35, -5.75, 0.02], ["Ni", 14.35, -5.75, 2.87], ["Ni", 14.34, -5.75, 5.73], ["Ni", 14.35, -2.86, -5.73], ["Ni", 14.35, -2.87, -2.85], ["Ni", 14.35, -2.88, 0.01], ["Ni", 14.34, -2.89, 2.88], ["Ni", 14.34, 0.01, 0.01], ["Ni", 14.33, 0.0, 2.87]]}, "run_times": ["relaxations with the learned potential PET-MAD, and not DFT, 4 runs (212 atoms): 24 to 32 s each on 4 vCPUs (AMD EPYC, Intel Xeon).", "PBEsol test for moments, in VASP, 4 runs (212 atoms): 1,796 to 2,055 s each on 32 vCPUs (AMD EPYC, Intel Xeon).", "PBEsol relaxation, in VASP, 4 runs (212 atoms): 535 to 3,937 s each on 32 vCPUs (AMD EPYC, Intel Xeon).", "r²SCAN single point with optical matrix elements, in VASP, 6 runs (212 atoms): 2,755 to 4,125 s each on 32 vCPUs (AMD EPYC, Intel Xeon).", "PBEsol single point with optical matrix elements, in VASP, 6 runs (212 atoms): 1,510 to 2,722 s each on 32 vCPUs (AMD EPYC, Intel Xeon).", "LDA single point with optical matrix elements, in VASP, 6 runs (212 atoms): 1,559 to 3,003 s each on 32 vCPUs (AMD EPYC, Intel Xeon)."]}